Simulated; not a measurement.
{"subject": "Diffusion of one V adatom on bare MgO(100)", "series": ["Adatoms on bare MgO(100), in which the adatom changes", "V adatoms on bare faces of compounds and semiconductors, in which the substrate changes"], "substrate": "The cell has Mg₄₈O₄₈ and one adatom, in 11.87 × 11.87 Å at 90°, and is 19.7 Å high. The slab was cut from the bulk crystal, with 3 planes, of which the lowest is held. Its back is bare. Its lattice constants are r²SCAN+rVV10's. The clean slab was relaxed in each semilocal method, also from one random shake, which found nothing lower by over 0.02 eV.", "method": {"r²SCAN+rVV10": "Plane-wave PAW in the DFT code, with a cutoff of 570 eV (the middle of a smooth one), 2 × 2 k-points shifted off Γ, Gaussian smearing of 0.01 eV extrapolated to zero, and a dipole correction. Spin is collinear, with a free moment. Each site and saddle is converged to 0.03 eV/Å on DFT's own forces, and each saddle's DFT curvature along its path is negative or nearly zero, unless a doubt says otherwise. Forces had an SCF tolerance of 1e-6 eV an atom, which is looser than the default. Each energy had the default, and the program's search for lower electronic states.", "rev-vdW-DF2": "Converged in the same way in the same cell, with a cutoff of 510 eV. Its points began at r²SCAN+rVV10's, and it had no search of its own for other sites or paths.", "PBEsol": "Converged in the same way in the same cell, with a cutoff of 510 eV. Its points began at r²SCAN+rVV10's, and it had no search of its own for other sites or paths.", "HSE06+D3(BJ)": "Single points on r²SCAN+rVV10's structures, at 510 eV, with the search for lower electronic states. D3 has its published weights, under which its coefficients can jump along a path, so the barriers are HSE06's without it. Only each route's highest saddle was repeated.", "search": "The learned potential PET-OMat-S v1.0.0, corrected to this case's 24 r²SCAN+rVV10 points, proposed the structures. From 6 unlike places it found 1 site and traced 2 paths between sites. Exchange with the surface's atoms isn't covered. Every energy here is DFT's, but which sites a saddle joins, and the stability of each point in other directions, rest on that corrected potential. One more round let routes stop at minima beneath the surface that lie above the lowest site, and gave no clearly lower route on the corrected potential.", "left_out": "The energies have no zero-point or thermal part, and no spin–orbit coupling. The cell is neutral, and the surface has no defects but those named."}, "known_errors": ["Against 87 measured barriers on flat faces, mostly of metals, r²SCAN+rVV10's median error is 26% (0.08 eV), more often too high than too low, which misses our mark of 20%. Between cases that share an adatom or a substrate and differ by over 0.1 eV, it has the right order in 169 of 186 pairs, with a mean error of 47% of the mean difference. The measurements have errors too, and those of different laboratories sometimes differ severalfold. Only 9 of them aren't on metals (Ge(001), Si(001), TiO2(110), graphene), and there the median error is 31% (0.09 eV), or 26% in PBEsol.", "Against 26 measured adsorption energies of metal atoms, nearly all on metals, r²SCAN+rVV10's median error is 26% (0.53 eV; always guessing the measured median gives 15%), and it binds too strongly in 21. That misses our mark of 10%.", "A harder search from other starts, begun on another potential, was made for 19 random cases of this sort (4 slower ones, on the less symmetric faces above all, had not ended, and may do worse). It changed 1 of 18 barriers by over 0.03 eV (+0.12 eV), and 3 more had a value in only one of the searches. Rearranged structures are only met by chance, and it met one over 0.1 eV below the usual search's lowest in 4 of those cases. In one its lowest site was 0.1 eV (3%) lower.", "Thicker or wider slabs of this sort weren't tried with an adatom."], "meanings": "An adsorption energy is from the clean slab and the free atom, and is negative where the atom binds. A barrier for hopping is the highest saddle on the lowest route that was found from the adatom's lowest site to a copy of it, less that site's energy. A structure counts as rearranged, and not as a site, if an atom of the slab has left its place, or if the adatom lies over 2 Å below where it would touch the slab from above (by covalent radii).", "doubts": ["Some of these results are doubtful; see the notes after them."], "energies_eV": {"barrier for hopping, in the easiest direction": {"r²SCAN+rVV10": 0.397, "rev-vdW-DF2": 0.459, "PBEsol": 0.516, "HSE06": 0.451}, "adsorption energy": {"r²SCAN+rVV10": -1.207, "rev-vdW-DF2": -1.32, "PBEsol": -1.403, "HSE06+D3(BJ)": -1.318}}, "agreement_between_methods": ["The barrier for hopping spans 0.119 eV among these 4 methods, or 26% of their mean size.", "The adsorption energy spans 0.196 eV among these 4 methods, or 15% of their mean size.", "They agree on the sign of each energy that more than one of them gives."], "rates_per_second": {"about": "At 25, 100, 250 and 400 °C, for crossing one copy of that saddle from the site that its barrier counts from, by transition-state theory with no tunnelling or recrossing. Every method takes r²SCAN+rVV10's prefactors, which treat the adatom alone, on a held slab, as a quantum harmonic oscillator. The prefactors haven't been checked against measurements, and an error of 0.1 eV in a barrier changes a rate 49-fold at 25 °C and 5.6-fold at 400 °C.", "hopping, in the easiest direction": {"prefactor": "1.6e12, 1.6e12, 1.6e12, 1.6e12 (from vibrations of 2.4, 2.4 and 7.1 THz at the site, and 4.4 and 5.9 THz across the saddle)", "r²SCAN+rVV10": "3.1e5, 6.9e6, 2.4e8, 1.7e9", "rev-vdW-DF2": "2.8e4, 1.0e6, 6.0e7, 5.8e8", "PBEsol": "3.0e3, 1.7e5, 1.7e7, 2.2e8", "HSE06": "3.8e4, 1.3e6, 7.1e7, 6.6e8", "fastest_over_slowest": "1.0e2, 40, 14, 7.8"}}, "routes_in_r²SCAN+rVV10": {"barrier for hopping, in the easiest direction": "Routes of this height span the whole plane. On the corrected potential one of them has 1 move, of 3.0 Å, and advances by (3.0, 0.0) Å."}, "sites_and_saddles_in_r²SCAN+rVV10": {"lowest site": {"nearest_neighbours_A": "1 O at 1.99, 4 Mg at 3.07", "height_over_the_clean_slab's_outermost_atom_A": 2.16, "most_displaced_atom_of_the_slab": "O, by 0.18 Å", "adatom's_Bader_charge_e": 0.03, "adatom's_Hirshfeld_moment_muB": 2.9, "cell's_moment_muB": 3.0, "highest_filled_and_lowest_empty_level_at_the_sampled_k_points_from_the_vacuum_eV": {"r²SCAN+rVV10": [-3.46, -2.66], "HSE06+D3(BJ)": [-3.56, -1.78]}, "atoms_around_the_adatom_A": "V 0.00 0.00 0.00; O 0.00 0.00 -1.99; Mg 1.53 -1.54 -2.18; Mg -1.54 -1.54 -2.18; Mg 1.53 1.54 -2.18; Mg -1.53 1.54 -2.18; O 2.97 0.00 -2.18; O -2.97 0.00 -2.18; O 0.00 -2.97 -2.18; O 0.00 2.98 -2.18"}, "saddle of the hop": {"energy_over_the_lowest_site_eV": 0.397, "nearest_neighbours_A": "1 O at 2.13, 1 O at 2.43, 1 Mg at 2.60, 1 Mg at 2.61", "height_over_the_clean_slab's_outermost_atom_A": 1.92, "most_displaced_atom_of_the_slab": "O, by 0.16 Å", "adatom's_Bader_charge_e": 0.06, "adatom's_Hirshfeld_moment_muB": 2.88, "cell's_moment_muB": 3.0, "highest_filled_and_lowest_empty_level_at_the_sampled_k_points_from_the_vacuum_eV": {"r²SCAN+rVV10": [-3.12, -2.3], "HSE06+D3(BJ)": [-3.13, -1.87]}, "adatom's_rough_share_of_the_motion_along_the_path": 0.89, "atoms_around_the_adatom_A": "V 0.00 0.00 0.00; O -1.18 0.00 -1.77; O 1.65 0.00 -1.78; Mg 0.27 -1.63 -2.01; Mg 0.27 1.64 -2.01; Mg -2.72 -1.51 -1.91; Mg -2.72 1.51 -1.91; O -1.24 -3.00 -1.97; O -1.24 3.00 -1.97; O 1.76 -3.00 -1.97; O 1.76 3.01 -1.97; Mg 3.22 -1.50 -1.92; Mg 3.22 1.50 -1.92"}}, "clean_surface": {"band_edges_on_a_Γ_centred_2x2_mesh_from_the_vacuum_eV": {"r²SCAN+rVV10": [-5.46, -1.36], "HSE06+D3(BJ)": [-6.11, -1.22]}, "the_same_at_the_k_points_of_the_adatom's_runs,_which_can_miss_the_edges": {"r²SCAN+rVV10": [-5.54, -1.15], "HSE06+D3(BJ)": [-6.19, -1.01]}}, "free_atom": {"moment_muB": {"r²SCAN+rVV10": 5.0, "rev-vdW-DF2": 5.0, "PBEsol": 5.0, "HSE06+D3(BJ)": 5.0}, "has_fractional_occupations_in": ["rev-vdW-DF2", "PBEsol"], "note": "Each is that method's lowest state, while the real atom has 3 unpaired electrons (by ASE's table)."}, "notes_on_the_results": {"doubts": ["In rev-vdW-DF2 and PBEsol the spin differs between a site and its saddle. The barrier assumes that it changes freely, and a crossing of the two states elsewhere on the path could lie higher.", "The methods give the adatom unlike spins at its lowest site, with 2.9 μB in r²SCAN+rVV10, 4.3 μB in rev-vdW-DF2, 4.3 μB in PBEsol and 2.9 μB in HSE06+D3(BJ)."]}, "run_times": ["r²SCAN+rVV10 relaxation of a clean slab (96 atoms): 101 s on 16 vCPUs (AMD EPYC).", "search for sites and paths on the learned potential PET-OMat-S v1.0.0 (97 atoms): 60 s on 8 vCPUs (AMD EPYC).", "r²SCAN+rVV10 single points that steer the search in the DFT code, 5 runs (97 atoms): 14 to 44 s each on one H100.", "search for sites and paths on the learned potential PET-OMat-S v1.0.0, corrected to the DFT points so far, 4 runs (97 atoms): 112 to 172 s each on 8 vCPUs (AMD EPYC, Intel Xeon).", "r²SCAN+rVV10 points that settle a minimum, and its search for lower states, in the DFT code (97 atoms): 70 s on one H100.", "r²SCAN+rVV10 points that settle a saddle, and its search for lower states, in the DFT code (97 atoms): 150 s on one H100.", "r²SCAN+rVV10 single point of a clean slab, with the search for lower states, in the DFT code (96 atoms): 78 s on 16 vCPUs (AMD EPYC).", "r²SCAN+rVV10 states of a free atom in the DFT code (1 atoms): 83 s on 8 vCPUs (AMD EPYC).", "r²SCAN+rVV10 single point of a clean slab, for its band edges, in the DFT code (96 atoms): 11 s on one H200.", "r²SCAN+rVV10 single points for the adatom's vibrations in the DFT code, 2 runs (97 atoms): 29 to 40 s each on one H100.", "rev-vdW-DF2 relaxation of a clean slab, 2 runs (96 atoms): 23 to 86 s each on 16 vCPUs (AMD EPYC).", "rev-vdW-DF2 single point of a clean slab, with the search for lower states, in the DFT code (96 atoms): 56 s on 16 vCPUs (AMD EPYC).", "rev-vdW-DF2 states of a free atom in the DFT code (1 atoms): 82 s on 8 vCPUs (AMD EPYC).", "rev-vdW-DF2 points that settle a minimum, and its search for lower states, in the DFT code (97 atoms): 41 s on one H100.", "rev-vdW-DF2 points that settle a saddle, and its search for lower states, in the DFT code (97 atoms): 97 s on one H100.", "PBEsol relaxation of a clean slab, 2 runs (96 atoms): 11 to 59 s each on 16 vCPUs (AMD EPYC).", "PBEsol single point of a clean slab, with the search for lower states, in the DFT code (96 atoms): 64 s on 16 vCPUs (AMD EPYC).", "PBEsol states of a free atom in the DFT code (1 atoms): 27 s on 8 vCPUs (AMD EPYC).", "PBEsol points that settle a minimum, and its search for lower states, in the DFT code (97 atoms): 50 s on one H100.", "PBEsol points that settle a saddle, and its search for lower states, in the DFT code (97 atoms): 48 s on one H100.", "HSE06+D3(BJ) single point of a clean slab, with the search for lower states, in the DFT code (96 atoms): 37 s on one H200.", "HSE06+D3(BJ) states of a free atom in the DFT code (1 atoms): 191 s on 8 vCPUs (Intel Xeon).", "HSE06+D3(BJ) single point of a clean slab, for its band edges, in the DFT code (96 atoms): 11 s on one H200.", "HSE06+D3(BJ) single points, with the search for lower states, in the DFT code (97 atoms): 168 s on one H100."]}